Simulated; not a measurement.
{"formula": "K2CuIn3Se6", "space_group": "C2/c", "property": "formation and cohesive energy", "units": {"formation energy": "eV per atom", "cohesive energy": "eV per atom"}, "notes": ["The measured volume is a single paper's, mostly at room temperature, and other papers' can differ from it by 1 or 2%.", "These energies are for 0 K, without zero-point motion, and without spin–orbit coupling unless their method names it.", "The starting structure is a measured one from the Crystallography Open Database, with 48 atoms in the primitive cell.", "A method without structure_from relaxed the crystal itself. Its time sums all of its runs on this crystal, with any search of magnetic orders. A method with structure_from starts from that ground state, whose runs its time leaves out, and so does one with relaxed_again_from, which then relaxes the crystal by its own method. Runs on elements and free atoms, which many crystals share, are mostly left out too. Machines differ, so like runs' times can differ severalfold. K-points are counted before symmetry."], "caution": "Some of these results are doubtful; see the notes after them.", "calculated": {"the local density approximation": [{"method": "LDA", "program": "our DFT code", "notes": ["Its PAW files were made for PBE, and in tests two programs' LDA formation energies typically differed by 0.01 eV per atom, and by 0.02 in oxides."], "values": {"formation energy": -0.729}, "volume_above_measured_percent": -5.0, "vCPU_hours": 1.0, "longest_run": "Our DFT code, LDA single point with band energies (48 atoms, 18 k-points, bands at 51 k-points): 61 s on 16 vCPUs (AMD EPYC)"}], "GGAs": [{"method": "AM05", "program": "VASP 6.6.1", "values": {"formation energy": -0.735}, "volume_above_measured_percent": 2.6}, {"method": "BLYP", "program": "our DFT code", "caution": "Some of these results are doubtful; see the notes after them.", "values": {"formation energy": -0.811}, "volume_above_measured_percent": 13.8, "vCPU_hours": 1.2, "longest_run": "Our DFT code, BLYP relaxation (48 atoms, 16 k-points, 9 steps): 64 s on 16 vCPUs (AMD EPYC)"}, {"method": "PBE", "program": "VASP 6.6.1", "values": {"formation energy": -0.759}, "volume_above_measured_percent": 7.4}, {"method": "PBE", "program": "our DFT code", "values": {"formation energy": -0.759}, "volume_above_measured_percent": 6.3, "vCPU_hours": 1.1, "longest_run": "Our DFT code, PBE single point (48 atoms, 36 k-points): 64 s on 16 vCPUs (Intel Xeon)"}, {"method": "PBEsol", "program": "our DFT code", "values": {"formation energy": -0.727}, "volume_above_measured_percent": -0.1, "vCPU_hours": 1.5, "longest_run": "Our DFT code, PBEsol single point (48 atoms, 64 k-points): 1.9 min on 16 vCPUs (Intel Xeon)"}, {"method": "PBEsol", "program": "VASP 6.6.1", "values": {"formation energy": -0.727}, "volume_above_measured_percent": -0.1}, {"method": "revPBE", "program": "our DFT code", "values": {"formation energy": -0.739}, "volume_above_measured_percent": 11.5, "vCPU_hours": 1.6, "longest_run": "Our DFT code, revPBE relaxation (48 atoms, 16 k-points, 8 steps): 89 s on 16 vCPUs (Intel Xeon)"}, {"method": "RPBE", "program": "our DFT code", "caution": "Some of these results are doubtful; see the notes after them.", "values": {"formation energy": -0.736}, "volume_above_measured_percent": 12.8, "vCPU_hours": 1.4, "longest_run": "Our DFT code, RPBE relaxation (48 atoms, 16 k-points, 8 steps): 98 s on 16 vCPUs (Intel Xeon)"}], "GGAs with dispersion forces": [{"method": "BEEF-vdW", "program": "VASP 6.6.1", "values": {"formation energy": -0.77}, "volume_above_measured_percent": 8.2}, {"method": "optB86b-vdW", "program": "VASP 6.6.1", "values": {"formation energy": -0.743}, "volume_above_measured_percent": 1.4}, {"method": "optB88-vdW", "program": "VASP 6.6.1", "values": {"formation energy": -0.774}, "volume_above_measured_percent": 2.9}, {"method": "PBE+D3", "program": "our DFT code", "values": {"formation energy": -0.728}, "volume_above_measured_percent": 0.2, "vCPU_hours": 1.1, "longest_run": "Our DFT code, PBE+D3 single point with band energies (48 atoms, 18 k-points, bands at 51 k-points): 64 s on 16 vCPUs (AMD EPYC)"}, {"method": "rev-vdW-DF2", "program": "VASP 6.6.1", "values": {"formation energy": -0.739}, "volume_above_measured_percent": 1.9}, {"method": "revPBE+D3", "program": "our DFT code", "caution": "Some of these results are doubtful; see the notes after them.", "values": {"formation energy": -0.703}, "volume_above_measured_percent": -2.0, "vCPU_hours": 1.5, "longest_run": "Our DFT code, revPBE+D3 relaxation (48 atoms, 16 k-points, 13 steps): 1.8 min on 16 vCPUs (AMD EPYC)"}, {"method": "rVV10", "program": "VASP 6.6.1", "values": {"formation energy": -0.728}, "volume_above_measured_percent": 4.5}, {"method": "vdW-DF-cx", "program": "VASP 6.6.1", "values": {"formation energy": -0.722}, "volume_above_measured_percent": 0.7}, {"method": "vdW-DF2", "program": "VASP 6.6.1", "values": {"formation energy": -0.786}, "volume_above_measured_percent": 11.9}, {"method": "vdW-DF3-opt2", "program": "VASP 6.6.1", "values": {"formation energy": -0.733}, "volume_above_measured_percent": 1.1}], "meta-GGAs": [{"method": "LAK", "program": "VASP 6.6.1", "values": {"formation energy": -0.964}, "volume_above_measured_percent": 5.3}, {"method": "MS2", "program": "VASP 6.6.1", "values": {"formation energy": -0.753}, "volume_above_measured_percent": 1.9}, {"method": "r²SCAN", "program": "our DFT code", "values": {"formation energy": -0.931, "cohesive energy": 3.26}, "volume_above_measured_percent": 2.2, "vCPU_hours": 0.59, "longest_run": "Our DFT code, r²SCAN single point with band energies (48 atoms, 9 k-points, bands at 40 k-points): 45 s on 16 vCPUs (AMD EPYC)"}, {"method": "r²SCAN", "program": "VASP 6.6.1", "values": {"formation energy": -0.931, "cohesive energy": 3.26}, "volume_above_measured_percent": 2.0}, {"method": "r²SCAN+D3", "program": "our DFT code", "values": {"formation energy": -0.922}, "volume_above_measured_percent": -0.3, "vCPU_hours": 0.82, "longest_run": "Our DFT code, r²SCAN+D3 single point with band energies (48 atoms, 9 k-points, bands at 40 k-points): 59 s on 16 vCPUs (Intel Xeon)"}, {"method": "r²SCAN+D4", "program": "our DFT code", "values": {"formation energy": -0.913}, "volume_above_measured_percent": 0.6, "vCPU_hours": 1.3, "longest_run": "Our DFT code, r²SCAN+D4 single point (48 atoms, 9 k-points, spin-polarised): 84 s on 16 vCPUs (Intel Xeon)"}, {"method": "r²SCAN+rVV10", "program": "our DFT code", "values": {"formation energy": -0.911, "cohesive energy": 3.42}, "volume_above_measured_percent": -0.2, "vCPU_hours": 1.2, "longest_run": "Our DFT code, r²SCAN+rVV10 single point with band energies (48 atoms, 9 k-points, bands at 40 k-points): 92 s on 16 vCPUs (Intel Xeon)"}, {"method": "SCAN", "program": "VASP 6.6.1", "values": {"formation energy": -0.88}, "volume_above_measured_percent": 1.2}], "hybrid functionals": [{"method": "B3LYP", "program": "our DFT code", "values": {"formation energy": -0.942}, "volume_above_measured_percent": 9.3, "vCPU_hours": 7.1, "longest_run": "Our DFT code, B3LYP relaxation (48 atoms, 4 k-points, 8 steps): 4.5 min on 32 vCPUs (AMD EPYC)"}, {"method": "HSE06", "program": "our DFT code", "values": {"formation energy": -0.897}, "volume_above_measured_percent": 3.8, "vCPU_hours": 5.6, "longest_run": "Our DFT code, HSE06 relaxation (48 atoms, 4 k-points, 6 steps): 4.2 min on 32 vCPUs (Intel Xeon)"}, {"method": "HSE06+D3", "program": "our DFT code", "caution": "Some of these results are doubtful; see the notes after them.", "values": {"formation energy": -0.885}, "volume_above_measured_percent": -4.3, "vCPU_hours": 4.8, "longest_run": "Our DFT code, r²SCAN+rVV10 relaxation (48 atoms, 64 k-points, 8 steps): 3.2 min on 16 vCPUs (Intel Xeon)"}, {"method": "HSEsol", "program": "our DFT code", "values": {"formation energy": -0.89}, "volume_above_measured_percent": -0.4, "vCPU_hours": 29, "longest_run": "Our DFT code, HSEsol relaxation (48 atoms, 4 k-points, 5 steps): 23 min on 32 vCPUs (AMD EPYC)"}, {"method": "PBE0", "program": "our DFT code", "values": {"formation energy": -0.915}, "volume_above_measured_percent": 3.5, "vCPU_hours": 6.4, "longest_run": "Our DFT code, r²SCAN relaxation (48 atoms, 64 k-points, 6 steps): 6.5 min on 16 vCPUs (AMD EPYC)"}, {"method": "r²SCAN0", "program": "our DFT code", "values": {"formation energy": -1.031}, "volume_above_measured_percent": 1.2, "vCPU_hours": 5.9, "longest_run": "Our DFT code, r²SCAN0 relaxation (48 atoms, 4 k-points, 10 steps): 4.7 min on 32 vCPUs (AMD EPYC)"}, {"method": "r²SCANh", "program": "our DFT code", "values": {"formation energy": -0.972}, "volume_above_measured_percent": 1.8, "vCPU_hours": 5.1, "longest_run": "Our DFT code, r²SCANh relaxation (48 atoms, 4 k-points, 6 steps): 3.3 min on 32 vCPUs (AMD EPYC)"}]}, "without_a_value": [{"methods": ["r²SCAN in ABINIT"], "why": "It gave no result. Our own script stopped ABINIT's run of band energies, because its log had been silent for 30 minutes. But ABINIT logs only the first k-point of such a run, so it was probably still working. That is listed as an error, though the stop was ours."}, {"methods": ["revTPSS in VASP"], "why": "It gave no result. It was stopped before it finished."}, {"methods": ["r²SCAN-L in VASP"], "why": "Our set-up doesn't run it."}, {"methods": ["OFR2 in VASP"], "why": "Our set-up doesn't run it."}], "notes_on_the_results": {"notes_on_several_methods": [{"methods": ["BLYP", "RPBE", "revPBE+D3", "HSE06+D3"], "note": "Its relaxation moved far from the starting structure, so its bonding may differ from the real crystal's."}, {"methods": ["PBE+D3", "revPBE+D3", "rVV10", "r²SCAN+D3", "r²SCAN+D4", "HSE06+D3"], "note": "Its formation energy is from bcc K (space group Im-3m), fcc Cu (space group Fm-3m), fcc In (space group Fm-3m, not its usual form) and trigonal Se (space group P3_121)."}]}}